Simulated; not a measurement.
{"formula": "Sr4Zn3In", "space_group": "Pmm2", "property": "optical response and colour of a metal", "method": {"name": "r²SCAN", "program": "dft", "known_error": "In our tests on 21 metals, its reflectance near 633 nm missed the measured one by 4 percentage points in the median, but by 19 to 28 in copper, TiN and AuAl₂, and in an earlier test by 38 in VN."}, "notes": ["The spectrum is that of independent particles, without local fields or spin–orbit coupling. The free electrons' damping isn't calculated, but taken as 0.1 eV. The transitions between bands are smeared by 0.1 eV, and their lifetimes, which would smooth peaks and dips, are left out.", "A reflectance is a flat surface's at normal incidence, and the colour is that of its mirror reflection in daylight. They and ε are means over polarisations. The film is free-standing and has that mean ε, and the sunlight is AM1.5G. The sphere is far smaller than the wavelength, and a value for a range is a mean over photon energy. The dip is the lowest clear local minimum from 390 to 750 nm, and its place is only rough.", "The lowest plasmon is taken as the first energy at which ε₁ rises through zero with an ε₂ under 2, or under 5 if that zero is sharp. The strongest peak of energy loss can lie far higher. Over 8 eV ε₁ often grazes zero, so the plasmon can be many eV wide, and another zero could have counted. Its energy hasn't been tested against measurement."], "structure": {"cell": {"a": 4.77, "b": 4.614, "c": 11.829}, "sites": [["Sr", "1a", 0, 0, 0], ["Sr", "1b", 0, 0.5, 0.4957], ["Sr", "1c", 0.5, 0, 0.7042], ["Sr", "1d", 0.5, 0.5, 0.2158], ["Zn", "1a", 0, 0, 0.3042], ["Zn", "1b", 0, 0.5, 0.7917], ["Zn", "1c", 0.5, 0, 0.4065], ["In", "1d", 0.5, 0.5, 0.9162]], "relaxed_in": "r²SCAN", "starting_structure": "a calculated one from the Alexandria database"}, "values": {"unscreened_plasma_energy_of_free_electrons_eV": 3.48, "least_unscreened_plasma_energy_over_polarisations_eV": 1.98, "polarisation_of_plasmon_and_onset": "along b", "lowest_plasmon_eV": 10.25, "interband_onset_eV": null, "reflectance_percent": {"450 nm": 50, "550 nm": 47, "633 nm": 57, "650 nm": 61}, "permittivity_at_633_nm": {"ε1": -5.4, "ε2": 6.7}, "dip_in_reflectance": {"wavelength_nm": 570, "reflectance_percent": 46}, "interband_ε2": {"0.5 eV": 47, "0.75 eV": 30, "1 eV": 24, "1.25 eV": 21, "1.5 eV": 13, "2 eV": 6.5, "3 eV": 4.8, "5 eV": 3.5}, "plasmonic_quality_−ε1/ε2_at_633_nm": 0.8, "colour_CIELAB": {"L*": 75, "a*": 4, "b*": -2, "C*": 5}, "sunlight_absorbed_by_an_opaque_piece_percent": 38, "daylight_through_a_10_nm_film_percent": 47, "width_of_hyperbolic_range_eV": 0.0, "absorption_of_a_small_sphere_in_water_um2_per_um3": {"400 to 700 nm": 40, "700 to 1350 nm": 6.9}, "mean_interband_ε2_from_800_to_2500_nm": 26}, "ground_state": {"method": "r²SCAN", "program": "dft", "energy_above_hull_meV_per_atom": 39, "magnetic_order": "none"}, "notes_on_the_results": {"notes": ["The free electrons' plasma energy is 3.48 eV (3.8 along a, 4.3 along b and 2.0 along c). The plasmon is given for light polarised along b, where the crystal conducts best. That polarisation's ε₁ first rises through zero at 3.48 eV, but with an ε₂ of 2.8 that is too damped to count as a plasmon. With such a loss a zero counts only if its width is under a fifth of its energy, and this one's width is 1.30 eV. The lowest zero that is sharp, or has little loss, is the plasmon at 10.25 eV. By axis, the lowest plasmons are: none under 8 eV (a zero at 2.16 eV is too damped) along a, none under 8 eV (a zero at 3.48 eV is too damped) along b and 3.16 eV (a zero at 0.42 eV is too damped) along c.", "For light polarised along b, the ε₂ of the transitions between bands is already over 1 at 0.3 eV, the lowest energy that is looked at, so no onset is given. A clear window, in which it stays under 1 just above the plasmon, is looked for only where the plasmon lies under 5 eV.", "At 633 nm, by axis, ε is −3.6 + 4.8i along a, −4.3 + 5.1i along b and −8.3 + 10i along c. Depending on the polarisation, it reflects 52% along a, 56% along b and 64% along c, a contrast of 12 points.", "Between 0.5 and 5 eV, a small sphere of it in water absorbs with its most prominent peak at 2.00 eV, where its cross-section for each volume is 34 μm² per μm³ and ε is −2.7 + 4.9i for the polarisation that absorbs most. By 5 eV that cross-section has risen further, to 99. The sphere's plasmon needs ε₁ near −3.5 and a small ε₂.", "From 3.49 eV to 5.37 eV, ε₁ is negative for one polarisation and positive for another, and that is the widest of several such stretches. But to count as hyperbolic it has to be larger in size than ε₂ in both, and no such range is 0.05 eV wide. Within that stretch it comes nearest at 4.12 eV, where ε is −0.75 + 4.6i along a, 1.1 + 3.7i along b and −2.2 + 3.0i along c."]}, "run_times": {"this_property": ["r²SCAN single point with independent-particle optics (8 atoms, 240 k-points, 120-point k-mesh for the optics, 138 bands, k·p interpolation between the k-points): 98 s on 4 vCPUs (AMD EPYC)."]}}